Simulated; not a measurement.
{"conductor": "Ir (fcc)", "boundary": "Σ11 (113)[1-10] symmetric tilt boundary", "disorientation_deg": 50.5, "guest": "Al", "series": ["The resistance that guests add to the Σ11 (113)[1-10] symmetric tilt boundary of Ir (fcc)", "The resistance that Al adds to conductors' grain boundaries"], "method": "Landauer transmission at zero bias between two semi-infinite perfect crystals, from plane-wave PAW DFT in our DFT code, in r²SCAN, PBEsol, LAK (the meta-GGA of Lebeda, Aschebrock and Kümmel) and PBEsol+SOC (with spin–orbit coupling), all on one structure. The junction's potential comes from a slab of 43 atoms, with about 15 Å or more of each crystal, k-points that span 38 Å or more, a Gaussian smearing of 0.1 eV and no search for lower electronic states. Each crystal's potential comes from a bulk run of its own. The plane waves fade out smoothly around 570 eV in r²SCAN, 330 eV in PBEsol, 570 eV in LAK and 330 eV in PBEsol+SOC. The conductance per area, G, is averaged over the electrons' energies at 300 K, with the atoms at rest, and is summed over 1,364 inequivalent k-points in r²SCAN, which the program refined. With G₁ and G₂ the perfect crystals' ballistic conductances, the specific resistance is 1/G − (1/G₁ + 1/G₂)/2, a formula that takes the arriving electrons' directions to be randomised. 1 fΩ m² is 10⁻¹⁵ Ω m². Those sizes and methods are of the cell with 8.16 guests per nm². The clean boundary has the same cutoffs, in its own repeat.", "structure_found_by": "The clean boundary is flat, ordered and at 0 K. 2,755 trials on interatomic potentials, ranked by the learned potential PET-MAD, proposed its forms. r²SCAN relaxed the best in a periodic bicrystal, whose boundaries are about 13 Å apart, and this is the lowest that ended soundly, or the simplest that ties with it. It was then set between two perfect crystals at r²SCAN's lattice, which were held at the offset of that bicrystal's grains, and r²SCAN relaxed the 20 Å between them again, in a slab with about 7 Å or more of each. At 1.17 guests per nm², a learned potential proposed the guest's sites, r²SCAN relaxed 4 of them, and the lowest sound one was taken. Each denser cell starts from that site in a smaller repeat, with no new search, so it needn't be the lowest form at its coverage, and whether it would form wasn't calculated. Every cell was relaxed as a bicrystal with guests at one of its two boundaries, whose grains could part and slide, and then between perfect crystals as the clean one was. The guests are an ordered array, and not a random one. The dilute guest had no moment over 0.1 μB, so no cell has spin.", "tests": "On 15 ordered grain boundaries in 11 conductors, 25 Å of each crystal in the slab changed the resistance by at most 0.5%. Relaxing a region about 10 Å thicker around each of those boundaries changed its resistance by at most 2%. As a second code, SIESTA with TBtrans repeated 200 of our smaller ordered boundaries in PBEsol, on the same structures and by the same formula. Of those, 95 had a guest, and 183 were drawn at random. It gave no result on 2 more. Our DFT code's whole resistance differed from SIESTA's by a median 1.3%, and by at most 20%. In seven null tests, in which the guest was the host's own atom in a shaken supercell, the resistance came within 1.5% of the clean boundary's, and our margin for a real change is twice that. Without the refined run, what the guests add in the main method moved by a median 0.2% of the clean boundary's resistance, and by at most 3%, in 51 cells of 19 cases. A null test at copper's coherent twin was then 3.6% off, so without that run the margin is 7% at a boundary that reflects under a tenth.", "lab_check": "We found no usable measurement of what a known amount of an impurity adds to a boundary's resistance. On elemental metals' clean boundaries this method missed its lab check, as in earlier studies, since real polycrystals resisted up to several times as much.", "the_dilute_site": {"about": "In r²SCAN, PBEsol and RPBE, on r²SCAN's structures, scaled to each method's lattice, at a fixed length and at 0 K. A negative energy favours the boundary over the guest's lowest site in the bulk. In 20 tests, twice the area moved such an energy by about 0.04 eV on average (3 to 6% of the mean size), and by 0.2 eV at most. The lab check above isn't of these energies.", "sort": "in place of Ir", "distance_from_the_boundary's_plane_A": 1.27, "segregation_energy_eV": {"r²SCAN": -0.21, "PBEsol": -0.23, "RPBE": -0.21}}, "by_coverage": [{"guests_per_nm2": 1.17, "guests'_spacing_along_their_rows_and_between_those_A": [9.0, 9.5], "doubts": ["Some of these results are doubtful; see the notes after them."], "results": {"r²SCAN": {"specific_resistance_fOhm_m2": 0.358, "conductance_per_fOhm_m2": 1.178, "perfect_crystal's_ballistic_conductance_per_fOhm_m2": 2.04, "percent_of_channels_reflected": 42.2, "program's_estimate_of_the_k_sum's_error_in_the_conductance_percent": 0.9}, "PBEsol": {"specific_resistance_fOhm_m2": 0.351, "conductance_per_fOhm_m2": 1.192, "perfect_crystal's_ballistic_conductance_per_fOhm_m2": 2.05, "percent_of_channels_reflected": 41.9, "program's_estimate_of_the_k_sum's_error_in_the_conductance_percent": 0.9}, "LAK": {"specific_resistance_fOhm_m2": 0.375, "conductance_per_fOhm_m2": 1.144, "perfect_crystal's_ballistic_conductance_per_fOhm_m2": 2.0, "percent_of_channels_reflected": 42.9, "program's_estimate_of_the_k_sum's_error_in_the_conductance_percent": 0.8}, "PBEsol+SOC": {"specific_resistance_fOhm_m2": 0.4, "conductance_per_fOhm_m2": 1.092, "perfect_crystal's_ballistic_conductance_per_fOhm_m2": 1.94, "percent_of_channels_reflected": 43.7, "program's_estimate_of_the_k_sum's_error_in_the_conductance_percent": 1.0}}, "clean_boundary's_specific_resistance_fOhm_m2": {"r²SCAN": 0.284, "PBEsol": 0.279, "LAK": 0.298, "PBEsol+SOC": 0.328}, "added_resistance_fOhm_m2": {"r²SCAN": 0.074, "PBEsol": 0.073, "LAK": 0.076, "PBEsol+SOC": 0.072}, "added_as_percent_of_the_clean": {"r²SCAN": 26, "PBEsol": 26, "LAK": 26, "PBEsol+SOC": 22}, "agreement": "All 4 methods with a value have it raise the resistance, by 22% to 26%.", "in_r²SCAN": {"guest's_neighbours_within_1.25_times_its_shortest_bonds_A": {"Ir": [2.52, 2.67, 2.67, 2.68, 2.69, 2.69, 2.73, 2.73, 2.74, 2.74, 2.8]}, "widening_over_the_clean_boundary_A": -0.01, "grains'_slide_from_the_start_A": 0.0, "largest_change_in_a_distance_under_3.5_A_from_the_start_A": 0.01, "guest's_Bader_charge_e": 2.29}, "notes_on_the_results": {"doubts": ["In r²SCAN and PBEsol and LAK and PBEsol+SOC this cell or the clean one lacks the second, refined self-consistent run, so their difference is less sure."]}}, {"guests_per_nm2": 2.72, "guests'_spacing_along_their_rows_and_between_those_A": [6.1, 6.0], "doubts": ["Some of these results are doubtful; see the notes after them."], "results": {"r²SCAN": {"specific_resistance_fOhm_m2": 0.477, "conductance_per_fOhm_m2": 1.033, "perfect_crystal's_ballistic_conductance_per_fOhm_m2": 2.04, "percent_of_channels_reflected": 49.3, "program's_estimate_of_the_k_sum's_error_in_the_conductance_percent": 0.8}, "PBEsol": {"specific_resistance_fOhm_m2": 0.47, "conductance_per_fOhm_m2": 1.044, "perfect_crystal's_ballistic_conductance_per_fOhm_m2": 2.05, "percent_of_channels_reflected": 49.0, "program's_estimate_of_the_k_sum's_error_in_the_conductance_percent": 0.9}, "LAK": {"specific_resistance_fOhm_m2": 0.497, "conductance_per_fOhm_m2": 1.005, "perfect_crystal's_ballistic_conductance_per_fOhm_m2": 2.01, "percent_of_channels_reflected": 49.9, "program's_estimate_of_the_k_sum's_error_in_the_conductance_percent": 0.8}, "PBEsol+SOC": {"specific_resistance_fOhm_m2": 0.514, "conductance_per_fOhm_m2": 0.9712, "perfect_crystal's_ballistic_conductance_per_fOhm_m2": 1.94, "percent_of_channels_reflected": 49.9, "program's_estimate_of_the_k_sum's_error_in_the_conductance_percent": 0.9}}, "clean_boundary's_specific_resistance_fOhm_m2": {"r²SCAN": 0.284, "PBEsol": 0.279, "LAK": 0.298, "PBEsol+SOC": 0.328}, "added_resistance_fOhm_m2": {"r²SCAN": 0.193, "PBEsol": 0.191, "LAK": 0.199, "PBEsol+SOC": 0.186}, "added_as_percent_of_the_clean": {"r²SCAN": 68, "PBEsol": 69, "LAK": 67, "PBEsol+SOC": 57}, "agreement": "All 4 methods with a value have it raise the resistance, by 57% to 69%.", "in_r²SCAN": {"guest's_neighbours_within_1.25_times_its_shortest_bonds_A": {"Ir": [2.52, 2.69, 2.69, 2.69, 2.69, 2.7, 2.71, 2.71, 2.75, 2.75, 2.79]}, "widening_over_the_clean_boundary_A": -0.02, "grains'_slide_from_the_start_A": 0.01, "largest_change_in_a_distance_under_3.5_A_from_the_start_A": 0.06, "guest's_Bader_charge_e": 2.29}, "notes_on_the_results": {"doubts": ["In r²SCAN and PBEsol and LAK and PBEsol+SOC this cell or the clean one lacks the second, refined self-consistent run, so their difference is less sure."]}}, {"guests_per_nm2": 8.16, "guests'_spacing_along_their_rows_and_between_those_A": [2.7, 4.5], "doubts": ["Some of these results are doubtful; see the notes after them."], "results": {"r²SCAN": {"specific_resistance_fOhm_m2": 0.852, "conductance_per_fOhm_m2": 0.7446, "perfect_crystal's_ballistic_conductance_per_fOhm_m2": 2.04, "percent_of_channels_reflected": 63.4, "program's_estimate_of_the_k_sum's_error_in_the_conductance_percent": 0.8}, "PBEsol": {"specific_resistance_fOhm_m2": 0.823, "conductance_per_fOhm_m2": 0.7626, "perfect_crystal's_ballistic_conductance_per_fOhm_m2": 2.05, "percent_of_channels_reflected": 62.8, "program's_estimate_of_the_k_sum's_error_in_the_conductance_percent": 0.8}, "LAK": {"specific_resistance_fOhm_m2": 0.901, "conductance_per_fOhm_m2": 0.7145, "perfect_crystal's_ballistic_conductance_per_fOhm_m2": 2.0, "percent_of_channels_reflected": 64.4, "program's_estimate_of_the_k_sum's_error_in_the_conductance_percent": 0.7}, "PBEsol+SOC": {"specific_resistance_fOhm_m2": 0.846, "conductance_per_fOhm_m2": 0.7345, "perfect_crystal's_ballistic_conductance_per_fOhm_m2": 1.94, "percent_of_channels_reflected": 62.1, "program's_estimate_of_the_k_sum's_error_in_the_conductance_percent": 0.8}}, "clean_boundary's_specific_resistance_fOhm_m2": {"r²SCAN": 0.284, "PBEsol": 0.279, "LAK": 0.298, "PBEsol+SOC": 0.328}, "added_resistance_fOhm_m2": {"r²SCAN": 0.568, "PBEsol": 0.545, "LAK": 0.602, "PBEsol+SOC": 0.517}, "added_as_percent_of_the_clean": {"r²SCAN": 200, "PBEsol": 195, "LAK": 202, "PBEsol+SOC": 158}, "agreement": "All 4 methods with a value have it raise the resistance, by 158% to 202%.", "in_r²SCAN": {"guest's_neighbours_within_1.25_times_its_shortest_bonds_A": {"Ir": [2.51, 2.62, 2.62, 2.64, 2.64, 2.7, 2.7, 2.72, 2.87], "Al": [2.72, 2.72]}, "widening_over_the_clean_boundary_A": -0.09, "grains'_slide_from_the_start_A": 0.14, "largest_change_in_a_distance_under_3.5_A_from_the_start_A": 0.08, "guest's_Bader_charge_e": 2.22}, "notes_on_the_results": {"doubts": ["In r²SCAN and PBEsol and LAK and PBEsol+SOC this cell or the clean one lacks the second, refined self-consistent run, so their difference is less sure.", "In the transmission's longer slab r²SCAN leaves a force of 0.11 eV/Å on a relaxed atom."]}}], "the_boundary": {"about": "In r²SCAN, for the clean boundary in the periodic bicrystal. A bond joins atoms within 3.28 Å. An atom is disturbed if its neighbours lie, as a root mean square, over a tenth of the shortest bond from their places in either grain.", "lattice_constants_A": [3.845, 3.845, 3.845], "energy_J_m2": 0.605, "excess_volume_A3_per_A2": 0.13, "repeat's_area_A2": 12.3, "the_boundary's_plane_is": "a mirror", "disturbed_atoms_per_nm2": 24.5, "net_bonds_missing_per_nm2": 8.2, "shortest_distances_A": {"bicrystal": {"Ir–Ir": 2.58}, "bulk": {"Ir–Ir": 2.72}}}, "structure_at_8.16_guests_per_nm2": {"guest's_place_among_the_atoms_between_counted_from_0": 7, "repeat_in_the_plane_A": [[2.7188, 0.0, 0.0], [1.3594, 4.5086, 0.0]], "lower_crystal": {"fills_the_heights_below_A": 2.958, "vectors_A": [[-2.7188, 0.0, 0.0], [1.3594, -4.5086, 0.0], [1.3594, -2.0494, 1.1593]], "atoms_A": [["Ir", 2.038, 3.484, 7.016]]}, "atoms_between_A": [["Ir", 0.679, 0.614, 3.543], ["Ir", 3.398, 3.077, 4.707], ["Ir", 2.038, 1.024, 5.86], ["Ir", 2.038, 3.477, 6.996], ["Ir", 0.679, 1.453, 8.211], ["Ir", 3.398, 3.92, 9.319], ["Ir", 2.038, 1.844, 10.518], ["Al", 2.039, 4.365, 11.542], ["Ir", 3.398, 2.421, 12.834], ["Ir", 2.039, 4.474, 14.048], ["Ir", 2.039, 1.991, 15.131], ["Ir", 3.398, 4.034, 16.353], ["Ir", 0.679, 1.583, 17.492], ["Ir", 2.039, 3.63, 18.642], ["Ir", 2.039, 1.173, 19.811], ["Ir", 3.398, 3.222, 20.972], ["Ir", 0.679, 0.761, 22.122]], "upper_crystal": {"fills_the_heights_above_A": 22.715, "vectors_A": [[2.7188, 0.0, 0.0], [-1.3594, 4.5086, 0.0], [-1.3594, 2.0494, 1.1593]], "atoms_A": [["Ir", 2.039, 3.631, 18.657]]}}, "run_times": ["r²SCAN relaxation between two leads, in our DFT code, 2 runs (29 atoms): 38 to 56 s each on 16 vCPUs (AMD EPYC).", "r²SCAN relaxation of a bicrystal and its third vector, in our DFT code (154 atoms): 203 s on 32 vCPUs (AMD EPYC).", "r²SCAN relaxation of a bicrystal and its third vector, in our DFT code (154 atoms): 13 s on one H200.", "r²SCAN relaxation between two leads, in our DFT code, 2 runs (87 to 203 atoms): 499 to 1,022 s each on 32 vCPUs (AMD EPYC, Intel Xeon).", "r²SCAN transmission in our DFT code (301 atoms): 621 s on one H100.", "PBEsol transmission in our DFT code (301 atoms): 414 s on one H100.", "LAK transmission in our DFT code (301 atoms): 604 s on one H100.", "PBEsol+SOC transmission in our DFT code, 2 runs (129 to 301 atoms): 516 to 4,152 s each on one H100.", "r²SCAN transmission in our DFT code, 2 runs (43 atoms): 221 to 589 s each on 16 vCPUs (AMD EPYC).", "PBEsol transmission in our DFT code, 2 runs (43 atoms): 133 to 309 s each on 16 vCPUs (AMD EPYC).", "LAK transmission in our DFT code, 2 runs (43 atoms): 226 to 720 s each on 16 vCPUs (AMD EPYC).", "PBEsol+SOC transmission in our DFT code, 2 runs (43 atoms): 903 to 1,476 s each on 32 vCPUs (AMD EPYC, Intel Xeon).", "r²SCAN relaxation of a bicrystal and its third vector, in our DFT code, 4 runs (22 to 66 atoms): 23 to 105 s each on 16 vCPUs (AMD EPYC).", "r²SCAN transmission in our DFT code (129 atoms): 2,120 s on 32 vCPUs (Intel Xeon).", "PBEsol transmission in our DFT code (129 atoms): 926 s on 32 vCPUs (AMD EPYC).", "LAK transmission in our DFT code (129 atoms): 2,246 s on 32 vCPUs (Intel Xeon)."]}